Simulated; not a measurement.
{"formula": "La2MnPd4As3", "space_group": "P-4m2", "property": "altermagnetism and spin splitting", "method": {"name": "r²SCAN", "program": "dft", "known_error": "Its classing of a given order agreed with a second analysis for all 137 antiferromagnets in our tests, so it is as sure as the calculated order and structure."}, "notes": ["In the calculated order, spins are opposed in all of the Mn–Mn pairs at 4.31 Å and in none at 6.10 Å. The real crystal's pattern can be another.", "The remaining notes are on the crystal's structure and ground state.", "r²SCAN can give a metal moments that are too large, or that the real one lacks, and can choose the wrong order."], "structure": {"cell": {"a": 4.311, "c": 10.558}, "sites": [["La", "2g", 0, 0.5, 0.2641], ["Mn", "1a", 0, 0, 0], ["Pd", "1c", 0.5, 0.5, 0.5], ["Pd", "1d", 0, 0, 0.5], ["Pd", "2g", 0, 0.5, 0.8694], ["As", "1b", 0.5, 0.5, 0], ["As", "2g", 0, 0.5, 0.6353]], "relaxed_in": "r²SCAN", "starting_structure": "a calculated one from the Alexandria database"}, "values": {"is_altermagnet": false, "largest_spin_moment_within_a_sphere_μB": 4.11}, "ground_state": {"method": "r²SCAN", "program": "dft", "energy_above_hull_meV_per_atom": 87, "magnetic_order": "antiferromagnetic"}, "notes_on_the_results": {"notes": ["It isn't an altermagnet, since a translation takes one spin's atoms to the other's, which makes the two spins' bands the same at every k-point. None of the orders that were searched is one."]}}